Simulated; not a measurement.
{"material": "amorphous Al₆₇Ge₁₅Ca₁₃B₅ oxide", "family": "silicate glasses and oxynitrides", "design": {"base": "Al", "second": "Ge", "second_percent": 15, "third": "B", "third_percent": 5, "fourth": "Ca", "fourth_percent": 13, "nitrogen": 0}, "nominal_atomic_percent": {"Al": 26.69, "B": 1.99, "Ca": 5.18, "Ge": 5.98, "O": 60.16}, "method": "One cell of this glass, which learned potentials quenched from the melt and DFT then relaxed. One cell's values scatter about the glass's. Springs kept the hot anions from pairing. So fast a quench leaves more disorder than a real glass has, and the composition may really crystallise or unmix. VASP then calculated the cells in r²SCAN+rVV10 at one k-point, without spin. A cell counts as relaxed if no force is over 0.15 eV/Å. A learned potential proposes how the ions follow a strain or a field, and directions in which it slides are pinned. That can leave one cell's modulus a fifth too high. The moduli are Voigt's averages, an upper bound. Neighbours are counted within 1.32 times the cation's usual distance to its three nearest anions, and their means are over the cations. The mean bond length averages each kind of bond's median. The formation energy is from the elements' crystals and molecules, whose runs had their own cutoff and k-meshes, with no correction. The electrons' responses are plain r²SCAN's. The spectrum is of independent electrons on a finer mesh, with the empty bands raised by HSE06's shift. Tauc's line is fitted where α is 30,000 to 200,000 per cm, and no gap is given where it ends well below the cells' lowest transitions. The index is at 633 nm, from ε∞ in a finite field, with that spectrum's dispersion.", "check_against_measurements": {"summary": "Against measurements on dense films and bulk glasses of oxides and oxynitrides, this method's mean error, and its root-mean-square error in a change, were: density 1% low and 5% (45 cases); Young's modulus 18% low and 21% (29 cases); index 1% high and 3% (34 cases); dielectric constant κ 3% low and 37% (76 cases); Tauc gap 13% low and 23% (31 cases, and 1 with no value). Over amorphous materials of all sorts, they were 1% high and 2% for 50 bond lengths, and 1% high and 13% for 53 coordination numbers. No formation energy or thermal conductivity was compared.", "properties": {"density": {"bar": "met", "least_change_taken_as_resolved": "12%"}, "Young's modulus": {"bar": "missed, with an error in a change of 21% (23% among films), against a bar of 11% and 64% for predicting no change", "least_change_taken_as_resolved": "26%"}, "refractive index": {"bar": "missed, with an error in a change of 4.1% among films, against a bar of 3.5% and 19% for predicting no change", "least_change_taken_as_resolved": "7%"}, "dielectric constant κ": {"bar": "missed, with an error in a change of 37% (45% among films), against a bar of 15% and 90% for predicting no change", "least_change_taken_as_resolved": "45%"}, "Tauc gap": {"bar": "missed, with an error in a change of 23%, against a bar of 9% and 39% for predicting no change", "least_change_taken_as_resolved": "26%"}, "mean bond length": {"bar": "missed, with an error in a change of 2.7% among films, against a bar of 2% and 22% for predicting no change", "least_change_taken_as_resolved": "4%"}, "mean coordination number": {"bar": "missed, with an error in a change of 13% (15% among films), against a bar of 10% and 69% for predicting no change", "least_change_taken_as_resolved": "17%"}}}, "atoms_in_the_cell": {"Al": 26, "B": 2, "Ca": 5, "Ge": 6, "O": 59}, "density_g_per_cm3": 3.258, "youngs_modulus_gpa": 108.312, "mean_coordination": 4.513, "mean_bond_length_angstrom": 1.87, "formation_energy_ev_per_atom": -2.932, "static_dielectric_constant": 8.167, "refractive_index": 1.681, "tauc_gap_ev": 4.954, "bulk_modulus_gpa": 81.554, "shear_modulus_gpa": 42.354, "electronic_dielectric_constant": 2.779, "hse06_gap_between_levels_at_gamma_ev": 4.699, "failures": [], "structure_from_the_learned_potential": {"cubic_cell_side_angstrom": 10.542, "positions_angstrom": {"Al": [[5.389, 9.117, 4.938], [5.769, 5.288, 10.267], [3.812, 6.32, 8.248], [1.952, 1.416, 2.653], [4.288, 6.724, 5.031], [6.459, 10.236, 2.281], [8.484, 3.897, 7.325], [6.972, 2.479, 3.099], [4.297, 1.268, 3.942], [2.984, 8.781, 2.935], [1.824, 1.759, 9.97], [4.414, 0.237, 10.223], [2.669, 2.345, 6.526], [3.833, 6.159, 2.163], [10.015, 1.527, 2.038], [9.864, 2.608, 9.837], [10.167, 10.127, 9.012], [5.829, 2.742, 6.048], [8.347, 4.43, 4.894], [4.422, 3.224, 1.43], [1.759, 5.4, 6.213], [0.878, 7.59, 7.959], [10.509, 2.082, 5.335], [0.488, 7.611, 4.671], [7.751, 7.624, 5.177], [1.075, 7.083, 1.44]], "B": [[8.076, 9.161, 7.648], [8.831, 6.88, 7.768]], "Ca": [[7.003, 1.982, 10.239], [1.886, 4.365, 3.568], [6.203, 8.173, 10.4], [2.438, 9.911, 6.05], [8.323, 5.758, 2.143]], "Ge": [[2.529, 8.939, 9.842], [5.814, 0.123, 7.532], [4.151, 3.106, 8.822], [9.194, 8.999, 1.46], [1.412, 5.084, 9.427], [8.741, 10.17, 4.23]], "O": [[4.294, 9.105, 9.627], [8.589, 5.6, 7.582], [4.228, 7.856, 2.015], [5.676, 2.442, 4.296], [5.711, 3.708, 9.475], [9.223, 0.939, 5.162], [8.575, 2.999, 8.776], [3.709, 1.298, 5.553], [2.671, 0.21, 10.264], [0.197, 1.198, 9.292], [5.251, 10.322, 3.556], [6.918, 9.501, 8.346], [9.748, 7.487, 8.516], [8.191, 3.682, 3.336], [1.14, 9.285, 8.688], [2.647, 2.196, 8.339], [1.409, 8.019, 3.23], [3.396, 2.487, 2.769], [9.212, 9.711, 10.443], [5.931, 7.374, 5.153], [1.219, 1.305, 6.223], [8.02, 7.847, 7.013], [0.967, 5.651, 7.773], [3.701, 8.405, 4.609], [9.042, 2.31, 0.828], [9.854, 7.427, 1.734], [2.746, 0.02, 3.255], [5.786, 0.093, 0.739], [7.134, 3.935, 6.126], [3.966, 5.554, 3.814], [0.495, 2.172, 3.51], [2.14, 5.757, 1.895], [9.608, 3.565, 5.901], [4.823, 9.638, 6.564], [2.045, 3.768, 5.739], [7.061, 6.113, 0.481], [1.094, 8.066, 6.27], [9.134, 9.94, 7.619], [5.285, 6.487, 9.08], [4.615, 4.957, 1.116], [9.414, 8.473, 4.558], [7.238, 9.394, 4.886], [9.83, 10.296, 2.59], [0.858, 3.494, 9.905], [1.069, 1.572, 1.183], [7.659, 0.83, 2.961], [0.65, 6.218, 10.424], [0.789, 5.886, 4.831], [7.49, 8.824, 1.943], [3.627, 2.474, 0.03], [3.168, 4.786, 9.034], [1.89, 8.545, 0.865], [3.446, 6.172, 6.508], [6.658, 1.345, 6.703], [4.466, 3.281, 7.052], [5.142, 1.105, 8.863], [2.533, 7.394, 8.791], [6.055, 2.689, 1.642], [8.282, 6.105, 4.48]]}}, "structure_relaxed_by_dft": {"cubic_cell_side_angstrom": 10.549, "positions_angstrom": {"Al": [[5.386, 9.126, 4.958], [5.764, 5.291, 10.272], [3.813, 6.319, 8.242], [1.966, 1.422, 2.651], [4.292, 6.73, 5.037], [6.449, 10.224, 2.285], [8.497, 3.902, 7.338], [6.981, 2.478, 3.105], [4.299, 1.256, 3.953], [2.984, 8.792, 2.959], [1.83, 1.763, 9.982], [4.413, 0.232, 10.235], [2.671, 2.347, 6.53], [3.83, 6.162, 2.161], [10.044, 1.542, 2.041], [9.874, 2.606, 9.845], [10.183, 10.132, 9.004], [5.842, 2.753, 6.052], [8.368, 4.438, 4.901], [4.429, 3.222, 1.433], [1.748, 5.413, 6.204], [0.883, 7.589, 7.951], [10.514, 2.084, 5.341], [0.472, 7.617, 4.652], [7.752, 7.635, 5.184], [1.073, 7.094, 1.447]], "B": [[8.087, 9.176, 7.645], [8.85, 6.887, 7.777]], "Ca": [[7.013, 1.979, 10.246], [1.916, 4.358, 3.574], [6.218, 8.176, 10.375], [2.422, 9.916, 6.152], [8.313, 5.776, 2.143]], "Ge": [[2.528, 8.948, 9.835], [5.816, 0.132, 7.542], [4.156, 3.097, 8.829], [9.212, 9.014, 1.457], [1.414, 5.091, 9.433], [8.718, 10.192, 4.223]], "O": [[4.301, 9.111, 9.618], [8.608, 5.605, 7.595], [4.212, 7.862, 2.026], [5.682, 2.432, 4.305], [5.718, 3.707, 9.487], [9.219, 0.958, 5.149], [8.582, 2.993, 8.784], [3.694, 1.281, 5.558], [2.67, 0.208, 10.271], [0.202, 1.191, 9.313], [5.251, 10.315, 3.57], [6.927, 9.515, 8.351], [9.768, 7.502, 8.526], [8.203, 3.681, 3.344], [1.157, 9.302, 8.649], [2.647, 2.187, 8.342], [1.407, 8.026, 3.222], [3.415, 2.486, 2.776], [9.222, 9.695, 10.426], [5.932, 7.38, 5.16], [1.214, 1.311, 6.238], [8.036, 7.858, 7.018], [0.971, 5.655, 7.772], [3.695, 8.41, 4.632], [9.052, 2.306, 0.833], [9.856, 7.429, 1.737], [2.766, 0.023, 3.227], [5.784, 0.082, 0.744], [7.148, 3.944, 6.134], [3.982, 5.562, 3.811], [0.508, 2.169, 3.52], [2.135, 5.761, 1.905], [9.622, 3.569, 5.913], [4.818, 9.641, 6.588], [2.054, 3.777, 5.748], [7.055, 6.12, 0.479], [1.083, 8.052, 6.257], [9.142, 9.962, 7.619], [5.286, 6.485, 9.078], [4.608, 4.958, 1.109], [9.409, 8.493, 4.547], [7.233, 9.407, 4.922], [9.838, 10.321, 2.576], [0.86, 3.494, 9.899], [1.086, 1.601, 1.184], [7.64, 0.814, 2.974], [0.64, 6.212, 10.444], [0.782, 5.886, 4.812], [7.503, 8.832, 1.946], [3.626, 2.476, 0.035], [3.171, 4.785, 9.031], [1.869, 8.548, 0.841], [3.436, 6.18, 6.506], [6.666, 1.351, 6.707], [4.47, 3.27, 7.051], [5.143, 1.109, 8.88], [2.529, 7.385, 8.796], [6.061, 2.686, 1.647], [8.294, 6.117, 4.49]]}}, "run_times": ["melt and quench on the learned potential PET-MAD-S 1.6 (with VASP's single points, to correct its pressure), 6 runs (98 to 103 atoms): 6,110 to 7,718 s each on 4 vCPUs (AMD EPYC).", "r²SCAN+rVV10 relaxation in VASP, 6 runs (98 to 103 atoms): 410 to 1,129 s each on 16 vCPUs (AMD EPYC, Intel Xeon).", "r²SCAN response to a field in VASP, 4 runs (98 to 103 atoms): 592 to 1,519 s each on 16 vCPUs (AMD EPYC, Intel Xeon).", "r²SCAN+rVV10 force constants in VASP, 4 runs (98 to 103 atoms): 772 to 1,295 s each on 16 vCPUs (AMD EPYC).", "r²SCAN+rVV10 elastic constants in VASP, 6 runs (98 to 103 atoms): 1,143 to 1,688 s each on 16 vCPUs (AMD EPYC, Intel Xeon).", "HSE06 levels in VASP, 4 runs (98 to 103 atoms): 134 to 196 s each on 16 vCPUs (AMD EPYC, Intel Xeon).", "r²SCAN optical spectrum in VASP, 4 runs (98 to 103 atoms): 510 to 779 s each on 16 vCPUs (AMD EPYC, Intel Xeon)."]}